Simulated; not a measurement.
{"formula": "NaTl3Sb2Te6", "space_group": "C2/m", "property": "orbital make-up of the electronic states", "method": {"name": "r²SCAN+rVV10, with Löwdin's projections of the states", "program": "our DFT code", "known_error": "In our tests on 61 crystals, our DFT code and VASP agreed within 0.05 eV on a centre and 1 point on a share nine times in ten, but another choice of orbitals often changes a share by 10 to 60% of itself, and typically moves a centre by 0.1 eV, or by 0.3 for an early metal's d and 0.7 for a metal's p."}, "notes": ["Our DFT code projects the states on free atoms' orbitals, made orthogonal by Löwdin's method, and our own script averages over energy, so counts and shares are approximate.", "A shell's centre is the mean energy of the middle 80% of its filled states, over all its element's atoms, and its marks are the means around their 10% and 90% points. Its count includes its share of the bonds, so a formally empty shell has one too.", "Energies are from the Fermi level, and states are counted down to −17 eV. A shell may have gaps between its marks, so its centre is a mean and needn't be a level. Weight in a distant band can pull a mark far out, and the centre too.", "Densities of states are of both spins, and are converged to about 5%, except beside narrow peaks and in dips. Those at the Fermi level are averaged over about 0.1 eV, so beside a steep edge they take in its tail.", "The rest of the states lies in shells that aren't named, such as most elements' outer s, or in no orbital, as between the atoms. Most metals' empty p shells aren't projected on, so their neighbours' counts and shares take in part of that weight.", "These states are calculated without spin–orbit coupling, which would split Sb 5p, Te 5p and Tl 6p."], "structure": {"cell": {"a": 7.703, "b": 13.396, "c": 7.854, "beta": 109.59}, "sites": [["Na", "2a", 0, 0, 0], ["Tl", "2d", 0, 0.5, 0.5], ["Tl", "4h", 0, 0.1596, 0.5], ["Sb", "4g", 0, 0.3309, 0], ["Te", "4i", 0.2666, 0, 0.7742], ["Te", "8j", 0.2465, 0.3281, 0.763]], "relaxed_in": "r²SCAN+rVV10", "starting_structure": "a calculated one from the Alexandria database"}, "values": {"filled_shells": {"Tl 6s": {"electrons_per_atom": 1.7, "centre_eV": -5.12, "lower_mark_eV": -7.2, "upper_mark_eV": -0.9}, "Tl 6p": {"electrons_per_atom": 1.4, "centre_eV": null, "lower_mark_eV": null, "upper_mark_eV": -1.0}, "Sb 5s": {"electrons_per_atom": 1.9, "centre_eV": -8.8, "lower_mark_eV": -12.2, "upper_mark_eV": -2.1}, "Sb 5p": {"electrons_per_atom": 2.7, "centre_eV": null, "lower_mark_eV": null, "upper_mark_eV": -1.7}, "Te 5s": {"electrons_per_atom": 1.8, "centre_eV": -10.81, "lower_mark_eV": -12.1, "upper_mark_eV": -7.1}, "Te 5p": {"electrons_per_atom": 4.3, "centre_eV": -2.17, "lower_mark_eV": -5.4, "upper_mark_eV": -0.5}}, "states_at_the_fermi_level_per_eV_per_atom": 0.44, "mean_states_per_eV_per_atom_in_ranges_from_the_fermi_level": {"−1.5 to 0 eV": 0.72, "−0.3 to 0 eV": 0.59, "0 to 0.3 eV": 0.42, "0 to 1.5 eV": 0.14}, "shares_at_the_fermi_level_percent": {"Te 5p": 66, "Tl 6s": 17, "Sb 5s": 5, "Sb 5p": 4, "Tl 6p": 4, "Te 5s": 1, "the rest": 3}, "states_at_the_fermi_level_per_eV_per_atom_of_its_element": {"Tl 6s": 0.29, "Tl 6p": 0.071, "Sb 5s": 0.14, "Sb 5p": 0.12, "Te 5s": 0.009, "Te 5p": 0.58}}, "ground_state": {"method": "r²SCAN+rVV10", "program": "our DFT code", "energy_above_hull_meV_per_atom": 38, "magnetic_order": "none"}, "notes_on_the_results": {"notes": ["Part of Tl 6p lies far down, among the s bands, which pull its lower mark down to −11.4 eV, and can pull its centre too, which comes out at −4.11 eV, so neither is given as a value.", "Part of Sb 5p lies far down, among the s bands, which pull its lower mark down to −9.0 eV, and can pull its centre too, which comes out at −3.68 eV, so neither is given as a value.", "Within 1.5 eV of the Fermi level the density of states, per eV and atom and averaged over about 0.1 eV, is highest (0.96) at −1.00 eV. It stays above half of that from −2.23 to −0.03 eV, which reaches beyond those 1.5 eV. Unaveraged, it is under 0.002, as in a gap or a very light band, from about +0.53 to +1.18 eV."]}, "run_times": {"this_property": ["Our DFT code, r²SCAN+rVV10 single point with density of states (12 atoms, 180 k-points, 1,089-point k-mesh for the density of states): 2.2 min on 16 vCPUs (Intel Xeon)."]}}